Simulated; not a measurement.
{"formula": "CoPt4", "space_group": "I4/m", "property": "magnetocrystalline anisotropy and orbital moments", "method": {"name": "r²SCAN with spin–orbit coupling, in the projected form, by second variation, summed by tetrahedra", "program": "dft", "known_error": "On 20 ferromagnetic metals in our tests, given their measured structures and orders, it had the measured easy direction for 16 and the anisotropy constant within a factor of two for 10, but another order can reverse its sign. r²SCAN has no unique form for spins that can tilt. On 60 random magnets with small cells, in the DFT code but with smearing, older PAW data and coarser k-meshes, the spin–orbit part in its multicollinear form, which we trust less, differed from the projected form's by a median of 21%, and had the other sign for 6. In the projected form, second variation came within 10% of self-consistent runs for 56 of the 58 of those that had both."}, "notes": ["With so heavy an element, second variation can be a third off a self-consistent result.", "The anisotropy is for 0 K, and includes the dipolar energy. We haven't tested the orbital moments against measurements.", "The remaining notes are on the crystal's structure and ground state.", "r²SCAN puts the magnetic metals Cr, Fe and Co too low in energy beside many of their compounds, so one that has been made can seem unstable, most of all where that element is among its competing phases.", "r²SCAN can give a metal moments that are too large, or that the real one lacks, and can choose the wrong order."], "caution": "The crystal's structure or ground state is in some doubt; see the notes after the results.", "structure": {"cell": {"a": 6.136, "c": 3.897}, "sites": [["Co", "2a", 0, 0, 0], ["Pt", "8h", 0.2023, 0.3966, 0]], "relaxed_in": "r²SCAN", "starting_structure": "a calculated one from the Alexandria database"}, "values": {"anisotropy_constant_MJ_per_m3": -2.83, "anisotropy_energy_meV_per_magnetic_atom": -1.3, "easy_plane_at_right_angles_to": "c", "direction_is_clear_of_the_k_point_error": true, "field_that_turns_it_out_of_the_plane_T": 12, "spin_magnetisation_T": 0.59, "orbital_moments_μB": {"spins along c": {"Co": 0.059, "Pt": 0.082}, "spins along [110]": {"Co": 0.043, "Pt": 0.085}}}, "ground_state": {"method": "r²SCAN", "program": "dft", "energy_above_hull_meV_per_atom": 38, "magnetic_order": "ferromagnetic"}, "notes_on_the_results": {"notes": ["Spin–orbit coupling is added to the collinear state by second variation. In r²SCAN the spin moments within atomic spheres are Co 2.27, Pt 0.41 μB. The magnetic atoms are taken to be those of Co.", "The spins lie in the plane at right angles to c. Along c they cost 1.30 meV per magnetic atom more, so K = −2.83 MJ/m³, to within about 0.13 from the k-points and how they are summed.", "In meV per magnetic atom, the energy along [110] less that along c is made of −1.18 from spin–orbit coupling in second variation with smearing, −0.12 from removing the smearing and +0.00 from the dipolar fields between the atoms (without a sample's shape). Half the change in each element's spin–orbit energy is Co +0.43, Pt −1.34. That splits what two elements cause together equally between them, and would add up to the first part if second order were exact.", "Orbital moments are means over a site's atoms, projected on orthogonalised (Löwdin) atomic orbitals, in second variation, and positive where parallel to the atom's spin.", "As a magnet it has no easy axis, and so no magnetic hardness.", "The dipolar part is summed over the spin density of the run without spin–orbit coupling. It leaves out each atom's field on itself, taking an atom to be all the points that lie nearest to it.", "In its projected form, r²SCAN sees the spin density only along the direction that is being tested, so a tilt of the spins away from that direction has no exchange field.", "The finest k-mesh has 19,440 points. The directions' energies are summed on it by tetrahedra, which have no smearing but converge more slowly with the k-mesh. The density, the spin and orbital moments and the elements' shares have a Gaussian smearing of 0.1 eV. The PAW data and the cutoff, of 627 eV, are the defaults of the DFT code.", "The remaining notes are on the crystal's structure and ground state.", "Another structure of this formula, one from Alexandria in space group I4/mmm, lies 5 meV per atom below the crystal."]}, "run_times": {"this_property": ["r²SCAN single point (5 atoms, 720 k-points, spin-polarised): 45 s on 4 vCPUs (Intel Xeon).", "NumPy and SciPy, dipolar sum over the spin density: 4 s on 4 vCPUs (Intel Xeon).", "r²SCAN single point with force-theorem magnetic anisotropy, continued from the converged state, 2 runs (5 atoms, 720 k-points, spin-polarised): 5.0 min (5,760-point k-mesh for the non-self-consistent bands) and 9.1 min (19,440-point k-mesh for the non-self-consistent bands) on 4 vCPUs (Intel Xeon).", "Together these used 59 vCPU-minutes."]}}